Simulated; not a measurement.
{"formula": "Zn2TeSe", "space_group": "I-42d", "property": "point defect", "of": {"defect": "interstitial Se"}, "method": {"name": "r²SCAN+rVV10 supercell at one k-point, searched from several starting structures in PBEsol, corrected for its size, and set against HSE06's band edges", "program": "VASP 6.6.1, with our DFT code for the band edges and the permittivity, and pydefect 0.10.1 for the correction", "known_error": "This sort of defect wasn't checked systematically, but donors' levels deeper than 0.1 eV were 0.4 eV from measured ones on average, and anion vacancies' 0.6 eV; formation energies were 0.5 eV off for Schottky and Frenkel pairs, nearly all in halides, and a like calculation of neutral oxygen vacancies was 0.8 eV off."}, "notes": ["Charges from +2 to −2 were calculated, in a supercell of 48 atoms whose images lie 11.0 Å apart. There, at one mean-value k-point, away from Γ, VASP relaxed 16 defect structures with PBEsol, and then, with r²SCAN+rVV10, the best at each charge that the defect held. A relaxation stops, often at its first step in the second functional, once it is predicted to gain under 4 meV more in the first or 8 meV in the second, and that gain is counted. One that runs out of steps may have up to 50 meV left. The size correction (after Kumagai and Oba) uses a static permittivity of 10.0.", "The remaining notes are on the crystal's structure and ground state.", "The gap in r²SCAN+rVV10 is typically 20 to 30% too narrow, by our tests.", "With spin–orbit coupling a gap in r²SCAN+rVV10 is usually too narrow, so it needn't be nearer the real one than the gap without."], "caution": "Some of these results are doubtful; see the notes after them.", "values": {"host_band_gap_eV": 2.28, "stable_charges": [2, 0], "further_charges_may_be_stable": true, "transition_levels": [{"charges": "+2/0", "above_valence_band_eV": 0.17, "below_conduction_band_eV": 2.11}], "formation_energy_with_fermi_level_at_valence_band_top_eV": {"+2": 2.11, "+1": 2.28, "0": 2.45, "-2": 7.2}, "formation_energy_with_fermi_level_in_mid_gap_eV": 2.45, "growth_for_these_energies": {"favours_the_defect": "most", "chemical_potentials_from_elements_at_0_K_eV": {"Se": -0.59}, "in_equilibrium_with": ["the phases into which the crystal would decompose, in its place", "elemental Te", "solid ZnSe from the Materials Project", "solid ZnTe from the Materials Project"]}, "opposite_growth": {"chemical_potentials_from_elements_at_0_K_eV": {"Se": -1.66}, "in_equilibrium_with": ["the phases into which the crystal would decompose, in its place", "elemental Zn", "solid ZnSe from the Materials Project"], "adds_to_formation_energy_eV": 1.07}, "capture_of_a_carrier": {"charge_before": 2, "captures": "electron", "zero_phonon_line_eV": 2.11, "relaxation_energy_eV": 0.62, "mean_phonon_energy_meV": null, "huang_rhys_factor": null, "classical_barrier_to_nonradiative_capture_eV": null, "emission_peak_if_radiative_eV": 1.49, "emission_width_at_300_K_eV": 0.43}}, "structure": {"cell": {"a": 5.861, "c": 11.712}, "sites": [["Zn", "8d", 0.274, 0.25, 0.125], ["Te", "4a", 0, 0, 0], ["Se", "4b", 0, 0, 0.5]], "relaxed_in": "r²SCAN+rVV10", "starting_structure": "a calculated one from the Alexandria database"}, "ground_state": {"method": "r²SCAN+rVV10", "program": "our DFT code", "energy_above_hull_meV_per_atom": 14, "magnetic_order": "none"}, "notes_on_the_results": {"notes": ["Aligned by the mean electrostatic potential, HSE06's valence-band top lies 0.28 eV below r²SCAN+rVV10's, and its conduction-band bottom 0.24 eV above r²SCAN+rVV10's, whose gap is 1.77 eV with the supercell's settings. These values leave out spin–orbit coupling, which narrows the ground state's gap by 0.19 eV. Unless it is said below, a deep level stays put while those edges move, so its depth changes by that edge's shift.", "The level (+2/0) takes more than one electron at once, but there the charge +1 lies 0.00 eV higher, so near that a negative U isn't shown. No negative state was found to be stable in the gap (though the crossing (0/−2) lies only 0.09 eV inside the conduction band).", "At a charge of 0, it has 1 Se at 2.33 Å and 2 Zn at 2.38 to 2.43 Å, and one Se atom has moved 1.2 Å away from it. At a charge of +2, it has 1 Zn at 2.40 Å and 2 Te at 2.58 Å, and one Zn atom has moved 1.0 Å away from it.", "At a charge of −2 it or the atoms near it can rearrange, but the best such structure that was found misses being stable by 0.18 eV where it comes nearest: it has 3 Zn at 2.33 to 2.41 Å, and 2 Se atoms have moved 0.7 Å away from it.", "These energies put the crystal 14 meV per atom above its competing phases of other formulas, which is within the functional's error, so it is taken as level with them, which narrows the chemical potentials' range or fixes them. From its element at 0 K, whatever else that would form, it costs 0.59 eV less.", "At a charge of +2 the defect can capture an electron from the conduction-band bottom, which frees 2.11 eV. The atoms then rearrange, by 58.9 amu^½ Å in mass-weighted distance, and give 0.62 eV to phonons, so the emission peaks at 1.49 eV. Of that relaxation, 0.08 eV is the correction for the cell's size, mostly for the ions' polarisation beyond it. The motion and its forces are only those within the cell. An atom moves by 1.5 Å or more, so that distance is too long if a like site lies nearer. By the forces that set off that motion, the phonons' mean energy is 14 meV, and so the Huang–Rhys factor is 46. That makes the band 0.22 eV wide at half its height in the cold, and 0.43 eV at 300 K. The two states' parabolas cross 0.89 eV up, which is the classical barrier to capture without light. Any error in HSE06's gap passes into these energies. This capture is at the level (+2/+1), 0.17 eV above the valence-band top and 2.11 eV below the conduction-band bottom. That isn't among the levels above, since the state at a charge of +1 misses being stable by 0.00 eV where it comes nearest. In that state, with one unpaired electron and 58% of the atoms' spin on two Se and one Te, it has 1 Se at 2.30 Å and 2 Zn at 2.41 to 2.50 Å, and one Se atom has moved 1.1 Å away from it. One pair of parabolas doesn't describe so long a move, so the phonons' energy, the Huang–Rhys factor and the barrier can't be trusted. In our tests in GaN, this method's emission peaks were 0.15 to 0.9 eV too low.", "That near the valence-band top, and at so high a charge, (+2/0) may not lie in the gap at all, given the error of the correction for the cell's size.", "With the Fermi level at the valence-band top, the formation energy is 5.02 eV at a charge of −1. By these runs that charge is never stable, and in a larger cell the defect may not keep it.", "The level (+2/0) lies inside r²SCAN's own valence band, and would leave the gap if it moved with that edge to HSE06's. Each charge's spin was chosen at a k-point that splits degenerate levels, and in PBEsol unless another came close there, so a higher one may be the true one. Only its likeliest places were calculated, so a lower one may have been missed. Only the nearest neighbours are listed, so longer bonds may be left out.", "The remaining notes are on the crystal's structure and ground state.", "An estimate puts this formula's other structure higher. It rests on a stored DFT result in our DFT code's r²SCAN, shifted by a fit to the scale of our DFT code's r²SCAN+rVV10. Only the shift depends on a structure that a learned potential relaxed."]}, "run_times": {"this_property": ["Our DFT code, r²SCAN single point, 2 runs (8 atoms): 8 s (75 k-points) and 12 s (200 k-points) on 4 vCPUs (AMD EPYC).", "Our DFT code, r²SCAN single point with band energies, 3 runs (8 atoms): from 9 s (75 k-points, bands at 13 k-points) to 35 s (75 k-points, bands at 49 k-points) on 4 vCPUs, summing to 61 s.", "Our DFT code, HSE06 single point with band energies (8 atoms, 75 k-points, bands at 1 k-point): 37 s on 16 vCPUs (AMD EPYC).", "Our DFT code, r²SCAN DFPT Γ-point phonons, permittivity and Born charges with their ground state (8 atoms, 75 k-points, 7×7×7 k-mesh for the density and further k-points of its own for the field's response): 44 s on 16 vCPUs (AMD EPYC).", "pydefect, finite-size charge corrections, 23 runs: 2 to 3 s each on 4 vCPUs, summing to 47 s.", "Its runs, timed or not, include those on the perfect crystal, and any on an element, but not those behind its hull of competing phases."]}}